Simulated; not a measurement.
{"formula": "Cs2KNpO5", "space_group": "Immm", "property": "Mössbauer parameters", "of": {"nucleus": "237Np"}, "method": {"name": "r²SCAN", "program": "dft", "known_error": "In our tests its isomer shifts missed 6 measured ones by 6 mm/s on average, of a range of 92."}, "notes": ["The parameters are for atoms at rest. They are calculated with harder PAW data than usual. Velocities are for the γ ray of 59.54 keV. The coupling is eQVzz, for the ground level's tabulated quadrupole moment Q of +3886 mb (Stone, IAEA, INDC(NDS)-0833, 2021).", "The isomer shift is against NpAl₂, from the density at the nucleus by a straight line that is fitted to the measured shifts of 6 sites. So few sites, of which only one is in a metal, make the known error itself unsure. The one of Np(VI) was missed by 16 mm/s when it was left out of the fit. We haven't compared this nucleus's calculated couplings with measured ones.", "Spin–orbit coupling is left out, which can move the gradients at and beside Np. In our tests it moved some heavy elements' by next to nothing, and Bi's in Bi₂Se₃ by over half.", "The remaining notes are on the crystal's structure and ground state.", "Where empty 5f levels set the gap, that in r²SCAN can be far narrower than a hybrid functional's, and we haven't tested it against measurement.", "With spin–orbit coupling a gap in r²SCAN is usually too narrow, so it needn't be nearer the real one than the gap without."], "structure": {"cell": {"a": 4.344, "b": 6.328, "c": 13.8}, "sites": [["Cs", "4i", 0, 0, 0.2759], ["K", "2b", 0, 0.5, 0.5], ["Np", "2d", 0.5, 0, 0.5], ["O", "2c", 0.5, 0.5, 0], ["O", "8l", 0, 0.2831, 0.1003]], "relaxed_in": "r²SCAN", "starting_structure": "a calculated one from the Alexandria database"}, "values": {"sites": {"Np": {"isomer_shift_mm_per_s": -81, "quadrupole_coupling_mm_per_s": -90.71, "Vzz_1e21_V_per_m2": -46.4, "asymmetry": 0.11, "Vzz_axis": "along a (towards a neighbouring O)"}}}, "ground_state": {"method": "r²SCAN", "program": "dft", "energy_above_hull_meV_per_atom": 29, "magnetic_order": "none"}, "run_times": {"this_property": ["r²SCAN single point with electric field gradients (9 atoms, 192 k-points, 800 eV cutoff): 49 s on 4 vCPUs (Intel Xeon)."]}}